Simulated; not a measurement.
{"formula": "ZnAlAsS", "space_group": "R3m", "property": "point defect", "of": {"defect": "Al vacancy"}, "method": {"name": "HSE06 supercell at one k-point, with the atoms held where r²SCAN left them after a search in PBEsol, and corrected for its size", "program": "VASP 6.6.1, with our DFT code for the band gap and the permittivities, and pydefect 0.10.1 for the correction", "known_error": "This sort of defect wasn't checked systematically, but donors' levels deeper than 0.1 eV were 0.3 eV from measured ones on average, and anion vacancies' 0.5 eV; it binds localised holes less deeply than our study in r²SCAN, by up to 2 eV in the widest gaps."}, "notes": ["Charges from +3 to −3 were calculated, in a supercell of 48 atoms whose images lie 10.4 Å apart. There, at one mean-value k-point, away from Γ, VASP relaxed 42 defect structures with PBEsol, and then, with r²SCAN, the best at each charge that the defect held. A relaxation stops, often at its first step in the second functional, once it is predicted to gain under 4 meV more in the first or 8 meV in the second, and that gain is counted. One that runs out of steps may have up to 50 meV left. The size correction (after Kumagai and Oba) uses a static permittivity of 9.5 to 9.9 by axis.", "At a charge of −1 or above, the vacancy's holes can bond the anions around it in many ways. So further starting structures brought those anions together, or moved one towards the empty site. The most promising new structures, if any, were also relaxed in r²SCAN, and count where it finds them clearly lower. A still lower one isn't ruled out.", "The remaining notes are on the crystal's structure and ground state.", "The gap in r²SCAN is typically 20 to 30% too narrow, by our tests."], "caution": "Some of these results are doubtful; see the notes after them.", "values": {"host_band_gap_eV": 2.27, "stable_charges": null, "transition_levels": [{"charges": "+3/0", "above_valence_band_eV": null, "below_conduction_band_eV": null}, {"charges": "0/-1", "above_valence_band_eV": 0.73, "below_conduction_band_eV": 1.53}, {"charges": "-1/-2", "above_valence_band_eV": 1.1, "below_conduction_band_eV": 1.17}, {"charges": "-2/-3", "above_valence_band_eV": 1.82, "below_conduction_band_eV": 0.45}]}, "structure": {"cell": {"a": 3.932, "c": 19.068}, "sites": [["Zn", "3a", 0, 0, 0], ["Al", "3a", 0, 0, 0.4972], ["As", "3a", 0, 0, 0.8733], ["S", "3a", 0, 0, 0.3762]], "relaxed_in": "r²SCAN", "starting_structure": "a calculated one from the Alexandria database"}, "ground_state": {"method": "r²SCAN", "program": "our DFT code", "energy_above_hull_meV_per_atom": 3, "magnetic_order": "none"}, "notes_on_the_results": {"notes": ["VASP then ran HSE06 on eight of the defect's structures and on the perfect cell, with the atoms held. Those are the states that were stable in r²SCAN or might become so, and the hybrid hasn't tested any other charge. The valence-band top is the perfect cell's highest level, moved by r²SCAN's step from its k-point to the true top, and the gap of 2.3 eV is HSE06's by our DFT code.", "The study in r²SCAN has these doubts. The closed shell at a charge of +1 came out unstable beside a stable open one, from whose structure it wasn't started. So a lower form or spin of it may have been missed, and its energy and levels aren't settled. The hybrid ran only on its structures, so a level beside a charge of +1 isn't settled here either.", "As the Fermi level rises through the gap, the defect's charge seems to go from +3 to 0, then −1, then −2, then −3. (+3/0) isn't settled, and came out 0.65 eV above the valence-band top and 1.62 eV below the conduction-band bottom. It takes more than one electron at once (negative U), and there the charge +2 lies 0.30 eV higher and +1 lies 0.08 eV higher. (0/−1) lies 0.73 eV above the valence-band top and 1.53 eV below the conduction-band bottom. (−1/−2) lies 1.10 eV above the valence-band top and 1.17 eV below the conduction-band bottom. (−2/−3) lies 1.82 eV above the valence-band top and 0.45 eV below the conduction-band bottom.", "Counting from the valence-band top, the study from r²SCAN's energies, in the same gap, has (+3/0) at 0.51 eV; (0/−1) at 0.68 eV; (−1/−2) unsettled at 1.06 eV; (−2/−3) at 1.90 eV. That study's energy at a charge of −2 isn't plain r²SCAN's, whose self-interaction tends to spread a carrier. The trapped hole's energy is taken from its orbital, as calculated in the same structure without that carrier. Not all of that study's levels are settled.", "At a charge of −3, its nearest S (at first 2.31 Å away) moves by under 0.05 Å on average, and its 3 nearest As (at first 2.41 Å away) move about 0.3 Å inwards. At a charge of −2, with one unpaired electron and 55% of the atoms' spin on one As, its nearest S (at first 2.31 Å away) moves by under 0.05 Å on average, and its 3 nearest As (at first 2.41 Å away) move by 0.1 to 0.3 Å inwards. At a charge of −1, its nearest S (at first 2.31 Å away) moves by under 0.05 Å on average, and its 3 nearest As (at first 2.41 Å away) move about 0.3 Å inwards. At a charge of 0, with one unpaired electron and 68% of the atoms' spin on one As, its nearest S (at first 2.31 Å away) moves about 0.05 Å inwards, and its 3 nearest As (at first 2.41 Å away) move by up to 0.1 Å outwards and 0.4 Å inwards. At a charge of +3, one As atom nearby moves 2.2 Å, into the empty site, and then has 1 S at 2.34 Å and 2 As at 2.45 Å.", "With self-interaction taken out, the study in r²SCAN traps a hole 1.90 eV from the valence-band top, at a charge of −2. Methods can differ by half an eV or more on such a carrier, even on one structure.", "At a charge of +3 it has in effect become As on Al's site beside a vacancy of As. No barrier to that change was calculated, so a plain vacancy may persist, with other levels. Only the nearest neighbours are listed, so longer bonds may be left out.", "In r²SCAN another spin lay about as low at a charge of 0 and −1. The hybrid wasn't run with that spin, so such a charge may be more stable than it seems here."]}, "run_times": {"this_property": ["Our DFT code, r²SCAN single point (4 atoms, 108 k-points): 5 s on 4 vCPUs (AMD EPYC).", "Our DFT code, HSE06 single point (4 atoms, 108 k-points): 8 s on 16 vCPUs (AMD EPYC).", "Our DFT code, r²SCAN single point with band energies (4 atoms, 256 k-points, bands at 4 k-points): 6 s on 4 vCPUs (AMD EPYC).", "Our DFT code, r²SCAN DFPT Γ-point phonons, permittivity and Born charges with their ground state (4 atoms, 196 k-points, further k-points of its own for the field's response): 27 s on 4 vCPUs (AMD EPYC).", "pydefect, finite-size charge corrections, 59 runs: 2 to 4 s each on 4 vCPUs, summing to 2.2 min.", "Its runs, timed or not, include those on the perfect crystal, and the semilocal search for the defect's structures."]}}